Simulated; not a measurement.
{"material": "amorphous Si₅₈Al₂₄Sr₁₁B₇ oxide", "nominal_atomic_percent": {"Al": 8.78, "B": 2.56, "O": 63.44, "Si": 21.21, "Sr": 4.02}, "how_its_cells_were_made": "The learned potential PET-MAD-S 1.6 cooled 6 melts of about 99 atoms (starting temperature 4100 to 4400 K) at 110 to 120 K/ps, with its pressure corrected to DFT's, to 45% of their starting temperature, and then to 300 K in a few ps. VASP, in r²SCAN+rVV10 without spin, then relaxed each glass's atoms and volume at 0 K. Springs kept the hot anions from pairing. So fast a quench leaves more disorder than a real glass has, and the composition may really crystallise or unmix.", "cell": "Number 5 of 6. One cell's values scatter about the glass's.", "atoms_in_the_cell": {"Al": 8, "B": 2, "O": 61, "Si": 21, "Sr": 4}, "structure": {"method": "A learned potential's quench, last relaxed in r²SCAN+rVV10 by our DFT code.", "cubic_cell_side_angstrom": 11.253, "positions_angstrom": {"Al": [[5.47, 4.97, 5.29], [5.46, 8.55, 6.98], [0.19, 8.5, 7.9], [8.56, 9.92, 7.61], [9.55, 3.84, 3.88], [5.8, 6.55, 0.25], [8.69, 6.17, 2.69], [2.93, 0.86, 7.64]], "B": [[6.49, 6.59, 8.59], [5.63, 3.66, 2.66]], "O": [[3.65, 10.88, 8.75], [1.5, 0.77, 3.62], [1.63, 3.56, 9.75], [4.58, 5.57, 0.96], [7.1, 4.94, 6.08], [6.52, 2.44, 6.61], [7.28, 5.89, 1.11], [9.83, 6.76, 10.34], [4.92, 9.02, 5.42], [6.66, 10.74, 10.82], [1.46, 9.68, 8.02], [0.96, 7.24, 8.86], [7.06, 9.16, 7.25], [1.7, 7.24, 4.47], [5.91, 3.74, 8.84], [5.82, 6.36, 9.74], [2.93, 0.62, 5.94], [7.9, 8.59, 10.25], [3.61, 10.59, 3.66], [7.9, 6.62, 8.53], [8.92, 0.7, 0.13], [0.05, 7.83, 6.32], [8.27, 9.94, 4.03], [6.44, 3.32, 1.56], [11.1, 0.83, 1.68], [2.82, 5.59, 2.91], [10.69, 8.94, 4.1], [3.9, 8.44, 7.89], [11.15, 10.43, 10.97], [9.67, 8.54, 8.35], [0.78, 7.66, 0.31], [5.93, 9.56, 3.04], [7.11, 1.76, 9.76], [4.19, 6.2, 5.09], [8.56, 11.08, 8.85], [8.82, 3.08, 5.3], [5.81, 6.82, 7.41], [9.6, 10.12, 6.24], [3.82, 8.04, 3.2], [4.29, 3.39, 2.46], [2.47, 5.98, 10.38], [2.36, 1.16, 10.89], [7.95, 3.98, 10.71], [0.17, 5.14, 0.18], [1.61, 9.77, 5.12], [7.93, 9.33, 1.48], [6.05, 4.29, 3.76], [5.72, 8.29, 0.43], [11.07, 1.82, 10.47], [10.26, 0.36, 4.14], [2.7, 8.75, 10.19], [1.47, 1.42, 8.35], [2.42, 4.0, 0.89], [8.8, 4.26, 2.18], [10.9, 2.82, 3.47], [9.95, 6.86, 1.73], [9.44, 5.56, 4.19], [4.53, 4.14, 6.58], [4.24, 1.98, 8.07], [8.38, 3.53, 8.01], [7.68, 7.47, 3.43]], "Si": [[7.91, 0.4, 10.17], [8.84, 7.6, 9.44], [1.33, 1.91, 9.87], [7.43, 3.31, 9.32], [10.55, 0.58, 0.14], [7.79, 3.49, 6.43], [0.72, 8.43, 4.98], [2.91, 9.46, 8.67], [9.73, 10.19, 4.64], [1.62, 4.64, 10.92], [6.99, 9.22, 0.17], [3.16, 6.76, 3.95], [10.75, 6.6, 0.41], [3.55, 4.68, 1.8], [2.4, 11.12, 4.65], [5.27, 3.02, 7.48], [1.72, 7.44, 10.26], [4.6, 9.3, 3.9], [11.23, 1.28, 3.25], [7.45, 9.02, 3.0], [7.64, 4.28, 1.03]], "Sr": [[1.78, 10.37, 1.01], [4.67, 1.25, 10.41], [3.51, 5.96, 7.91], [8.61, 7.0, 5.89]]}}, "density": {"method": "The volume that VASP's r²SCAN+rVV10 gave after the learned potential's quench.", "known_error": "It was 4% from the measured density (root mean square) in 45 oxide glasses and dense films.", "g_per_cm3": 2.51}, "thermal_conductivity": {"method": "Calculated by the harmonic theory of Allen and Feldman, in r²SCAN+rVV10 without spin, by our plane-wave PAW DFT code. That relaxed the cell's atoms again at its volume, to 0.003 eV/Å, and found its force constants by perturbation theory, at 500 eV and Γ. They were interpolated to 4×4×4 wavevectors, with the long-ranged forces of the Born charges. A mode's diffusivity sums its couplings to the others by the heat flux, and we gave that sum's delta function a Gaussian's standard deviation of 1.5 meV, which is four spacings of the lower half of the modes. The modes have Bose–Einstein statistics, and the structure is frozen at every temperature. Anharmonicity, the long free paths of sound waves, any electrons' heat and a film's interfaces are left out.", "known_error": "It usually reads low, and it failed its check on films. For about 55 bulk oxide glasses at room temperature, it gave a median 0.8 of the measured value, and 0.65 to 1.1 for eight in ten. About a quarter of those were measured as diffusivities, which we multiplied by our own heat capacities. For 19 oxide and nitride films the median was 0.8 too, but that range was 0.5 to 1.6, and it predicted the changes between one laboratory's films no better than assuming none. In–Zn and In–Ga–Zn oxides read 0.45 to 0.75, and no oxide of Hf or Zr could be checked. Other temperatures are nearly unchecked, and the cold values can be much lower still, as Si₃N₄'s was at 100 K.", "at_300_k_w_per_m_k": 0.779, "along_x_y_and_z_at_300_k_w_per_m_k": [0.818, 0.658, 0.86], "by_temperature_w_per_m_k": {"100 K": 0.392, "150 K": 0.541, "200 K": 0.646, "250 K": 0.722, "300 K": 0.779, "400 K": 0.856, "500 K": 0.904, "600 K": 0.935}}, "dielectric_response": {"method": "Perturbation theory in r²SCAN+rVV10 by our DFT code, on a shifted 2×2×2 mesh, with the ions' part from the harmonic modes at Γ. One soft mode can dominate that part in a cell.", "known_error": "These weren't themselves checked against measurements. In 356 oxide cells both constants were a median 2% above those of a method in VASP, whose static constant erred by about 25% against measured oxides. That one was 1.6 to 1.8 times too high for five of nine films with much La or Zr, and only 0.4 to 0.6 of the four highest measured constants, those of Nb₂O₅, SrTa₂O₆, LaLuO₃ and a bismuth borate.", "electronic_dielectric_constant": 2.27, "static_dielectric_constant": 6.25, "mean_born_charges_e": {"Al": 2.66, "B": 2.04, "O": -1.63, "Si": 3.08, "Sr": 2.38}}, "run_times": ["r²SCAN+rVV10 relaxation, perturbation theory with a field and Allen–Feldman sums in our DFT code (96 atoms): 448 s on 16 vCPUs (AMD EPYC)."]}